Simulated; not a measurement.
{"film": "amorphous In–Ga oxide (In:Ga = 3:1)", "defect": "one added Cl", "series": "Added Cl atoms in amorphous In–Ga oxide (In:Ga = 3:1), from site to site", "method": "Plane-wave PAW DFT in our DFT code, at the one k-point (¼, ¼, ¼) and at the film's own fixed lattice. r²SCAN found the structures, with the middle of a smooth cutoff at 330 eV in the searches and then at 540 eV. HSE06, DD-PBE0 and HISS are single points at those structures, at 510 eV. DD-PBE0 has 1/ε∞ = 0.255 of exact exchange, by the film's calculated ε∞, and HISS is a double range-separated hybrid. An even number of electrons was relaxed without spin, and then tested for a lower magnetic state in r²SCAN, but not in the hybrids. \"HSE06, relaxed\" is no single point, but has each structure converged again in HSE06. At each charge DFT relaxed starting structures about the site. Where a first round of those gave a form of the wanted sort, with an even number of electrons, a learned potential proposed more. The lowest form of that sort was taken, which needn't be the lowest in the cell. Where hops were searched, it then settled, step by step, into any lower minimum that it reaches with its charge kept, either over less than 0.2 eV or, if that minimum is no hop away, by a way no higher than its lowest hop. The film wasn't annealed about it. Only the ion Cl⁻ was searched, between the film's atoms or in the place of an O that it pushes out. The first starts lay within about 3.5 Å of the chosen O, and were followed wherever they relaxed to. A formation energy has the Fermi level at the same method's conduction edge, counts Cl from ½Cl₂ at rest, and has Kumagai and Oba's correction for a charge's images. The edges are from a 2×2×2 mesh through Γ. Electrons that spread over more than a quarter of the atoms are the band's, and give no value. Atoms' charges and spins, lengths and harmonic wavenumbers are r²SCAN's, the last with all but the defect's own atoms held. A free energy adds the ideal gases, those atoms' modes and an O₂'s spin states, less the chosen O's three modes for each O of the film that those atoms include or replace, and no other change in the film's vibrations or edges. To see whether the glass itself had relaxed, each of r²SCAN's forms was undone and relaxed, which can miss a gain. A form one hop away wasn't, and may include one. It's the end of a hop that was recorded, and others may end lower. In, Ga and Zn count as bonded to O, F or N within 2.65, 2.35 and 2.5 Å, and to Cl within 0.35 more. Two anions are bonded within 2.1 Å, or 2.3 with Cl. A metal's count of O leaves out an added O₂. Its bond to O is broken or made if it passes that length by 0.15 Å on both sides. Coordinates are in Å from the middle of the defect's anions, or from the O that has most of a lone hole, as are a form's distances to the chosen site and to other forms. The film's change leaves out any atom that is added or taken out, with its bonds.", "film's_making": "The film is modelled by 8 cubic, periodic and stoichiometric cells of 180 atoms, with no surface and no hydrogen of their own. A learned potential cooled each from a melt, at 10 K/ps from 1,900 to 700 K, at no pressure. r²SCAN relaxed the cells to zero pressure, though a cube keeps a shear stress of about 1 GPa, and aged them: it put a vacancy (neutral, and +2) or a proton at each O, or a hydride beside each metal atom, relaxed, undid that and relaxed again, and kept any form that was over 0.04 eV lower with no O–O or metal–metal bond. A wider search can still find lower ones. A sputtered or ALD film isn't made so, and its structure may differ.", "known_errors": "At 30 sites of ten such defects in three compositions, r²SCAN's search was repeated with up to twice the starts and other random shakes. Of their 55 forms, 51 kept their energy within 0.05 eV. The other four differed by 0.3 to 0.5 eV (20 to 35% of r²SCAN's mean gap), two each way, so a search can miss a lower form. In cells four times as large, relaxed again in r²SCAN at the lower cutoff and with no new search, 55 formation energies moved by 0.13 eV, and 39 levels by 0.12 (root mean squares; both about 9% of that gap). Those of charged added O, of two holes and of two trapped electrons moved by up to 0.5. At the same structures, 16 r²SCAN levels differed in VASP by 0.04 eV, and 47 formation energies by 0.08 (root mean squares; 3 and 6% of that gap).", "lab_check": "No energy or level of this defect in an amorphous film was compared with a measurement, so those and their trends with composition are unchecked. In crystals, the enthalpies of making ZnCl₂, GaCl₃ and InCl₃ from their metals' oxides and Cl₂, with O₂ given off, were compared with measured ones, at 298 K and with r²SCAN's harmonic modes. HSE06's were 0.06 eV off for each Cl (a root mean square; 25% of these small enthalpies), within our bar of 0.2 eV, r²SCAN's 28%, DD-PBE0's 24% and HISS's 9%. HSE06's changes between metals were off by 12% of the measured changes, within our bar of 50%. None has dispersion, which would lower these open crystals, so errors may cancel there. HSE06's gap of amorphous InGaZnO₄ is 21% under measured ones, and DD-PBE0's and HISS's are 8 to 9% over.", "cell": {"atoms": "In54 Ga18 O108", "side_Å": 13.36, "film's_density_g/cm³": 6.51}, "site": "cell 2, site 76, an O that was chosen at random, apart from its cell's others", "cell's_gap_eV": {"r²SCAN": 1.31, "HSE06": 2.28, "DD-PBE0": 3.02, "HISS": 3.21, "HSE06, relaxed": 2.39}, "calculated_static_permittivity_in_the_correction": 15.0, "charges": [{"charge": "−1", "starting_structures": "45", "it_is": "a chloride ion", "its_anions": [{"atom": "Cl", "its_metals_(and_how_many_O_each_has)": "In at 2.56 Å (5 O), In at 2.60 Å (5 O)", "Bader_charge_e": -0.68}], "from_the_chosen_site_Å": 3.15, "film's_change": {"furthest_move": "O by 1.17 Å", "move_over_0.5_Å": "5 O", "bonds_broken": "1 In–O and 2 Ga–O", "bonds_made": "3 In–O"}, "atoms_within_3.5_Å_xyz": "Cl 0.00 0.00 0.00; In -1.66 0.75 -1.80; In -2.19 -0.22 1.40; O 2.36 -0.55 1.33; O 0.26 1.50 -2.47; O -2.74 -0.83 -0.56; Ga 2.01 0.49 -2.24; O -1.08 1.32 2.56; O 2.49 1.72 -0.78; In 0.95 0.03 2.97; O -0.71 -1.26 2.77; Ga 2.81 1.19 0.93; O -0.59 -3.30 0.54; O 1.67 1.93 2.24; O 0.08 -2.64 -2.15; In -1.79 -2.65 -1.18; O 2.90 -1.06 -1.63", "its_own_atoms'_wavenumbers_cm⁻¹": [276, 223, 108], "formation_energy_eV": {"r²SCAN": -0.22, "HSE06": 0.02, "DD-PBE0": -0.34, "HISS": -0.59, "HSE06, relaxed": -0.01}, "of_which_the_images'_correction_in_r²SCAN_eV": 0.06, "to_add_for_a_free_energy_eV": {"against": "1 bar of Cl₂", "100 °C": 0.34}}], "notes": ["At charge −1, this is the form into which it settled while its hops were searched, 0.10 eV under the first search's lowest in r²SCAN."], "note_on_the_runs": "A run of rough relaxations has up to four, with the time of all and the steps of the longest.", "run_times": ["rough r²SCAN relaxations of a search, in our DFT code, 16 runs (180 to 181 atoms): 210 to 3,364 s each on 4 vCPUs (AMD EPYC, Intel Xeon).", "relaxations with a learned potential, and not DFT (181 atoms): 8 s on one shared H100.", "r²SCAN relaxation and single point, in our DFT code, 4 runs (180 to 181 atoms): 233 to 581 s each on 8 vCPUs (AMD EPYC, Intel Xeon).", "single points in HSE06, DD-PBE0, HISS, with the search for lower states, in our DFT code, 2 runs (181 atoms): 48 to 68 s each on one H100.", "HSE06 relaxation and single point, in our DFT code, 2 runs (181 atoms): 31 to 38 s each on one H100.", "r²SCAN force constants by finite differences, in our DFT code, 3 runs (180 to 181 atoms): 206 to 288 s each on 8 vCPUs (AMD EPYC).", "the molecule Cl₂ in each method, with its modes, in our DFT code (2 atoms): 215 s on 8 vCPUs (AMD EPYC 9755).", "rough r²SCAN relaxations of a search, in our DFT code (180 atoms): 44 s on 8 vCPUs (AMD EPYC).", "single points in HSE06, DD-PBE0, HISS, with the search for lower states, in our DFT code (180 atoms): 1,654 s on 16 vCPUs (Intel Xeon).", "HSE06 relaxation and single point, in our DFT code (180 atoms): 451 s on 16 vCPUs (AMD EPYC).", "single points in r²SCAN, HSE06, DD-PBE0, HISS, with the search for lower states, in our DFT code (180 atoms): 11,593 s on 32 vCPUs (Intel Xeon).", "single points in HSE06, with the search for lower states, in our DFT code (180 atoms): 43 s on one H100."]}